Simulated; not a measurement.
{"formula": "Sr2ZnIrO6", "space_group": "P-1", "property": "electric field gradients and quadrupole couplings", "method": {"name": "r²SCAN", "program": "dft", "known_error": "These runs use the DFT code's usual PAW data, as the ground state did."}, "notes": ["The gradients are for atoms at rest. Vzz is the tensor's principal value of largest size. A coupling is the size of eQVzz/h, for the isotope's tabulated quadrupole moment Q (Stone, IAEA, INDC(NDS)-0833, 2021). A site's number counts its element's sites in the structure's order.", "Spin–orbit coupling is left out, which can move the gradients at and beside Ir. In our tests it moved some heavy elements' by next to nothing, and Bi's in Bi₂Se₃ by over half.", "The gradients are those of the magnetic state, whose order, uneven filling of the orbitals or slight distortion can give a site a gradient or an asymmetry that the structure's symmetry forbids. Where it makes a site's atoms differ, the largest is given. An NQR line leaves out the hyperfine field of that order, which would split it.", "The gradient at Ir depends on how its open d shell is filled, which spin–orbit coupling, left out here, can change. In our tests on four salts of Fe with nearly degenerate d orbitals, the splittings were mostly 1.6 to 3 times too large.", "The remaining notes are on the crystal's structure and ground state.", "The magnetic orders were compared without spin–orbit coupling, which is strong on Ir, and can change which is lowest.", "r²SCAN can choose the wrong magnetic order, or give one to a crystal that really has none."], "caution": "The crystal's structure or ground state is in some doubt; see the notes after the results.", "structure": {"cell": {"a": 5.549, "b": 5.554, "c": 5.59, "alpha": 60.51, "beta": 60.4, "gamma": 89.93}, "sites": [["Sr", "2i", 0.2484, 0.7484, 0.5006], ["Zn", "1a", 0, 0, 0], ["Ir", "1e", 0.5, 0.5, 0], ["O", "2i", 0.2172, 0.3005, 0.9987], ["O", "2i", 0.2474, 0.2741, 0.481], ["O", "2i", 0.3113, 0.7948, 0.9765]], "relaxed_in": "r²SCAN", "starting_structure": "a calculated one from the Alexandria database"}, "values": {"sites": {"Sr": {"Vzz_1e21_V_per_m2": -3.98, "asymmetry": 0.11, "isotope": "87Sr", "quadrupole_coupling_size_MHz": 29.4, "highest_NQR_line_MHz": 4.89}, "Zn": {"Vzz_1e21_V_per_m2": 1.31, "asymmetry": 0.06, "isotope": "67Zn", "quadrupole_coupling_size_MHz": 3.85, "highest_NQR_line_MHz": 1.15}, "Ir": {"Vzz_1e21_V_per_m2": 1.96, "asymmetry": 0.07, "Vzz_axis": "at 13° to its shortest bond (to O)", "isotope": "191Ir", "quadrupole_coupling_size_MHz": 38.7, "highest_NQR_line_MHz": 19.4}, "O1": {"Vzz_1e21_V_per_m2": 9.19, "asymmetry": 0.03, "isotope": "17O", "quadrupole_coupling_size_MHz": 5.69, "highest_NQR_line_MHz": 1.71}, "O2": {"Vzz_1e21_V_per_m2": 9.11, "asymmetry": 0.0, "isotope": "17O", "quadrupole_coupling_size_MHz": 5.64, "highest_NQR_line_MHz": 1.69}, "O3": {"Vzz_1e21_V_per_m2": 9.19, "asymmetry": 0.06, "isotope": "17O", "quadrupole_coupling_size_MHz": 5.69, "highest_NQR_line_MHz": 1.7}}}, "ground_state": {"method": "r²SCAN", "program": "dft", "energy_above_hull_meV_per_atom": 0, "magnetic_order": "antiferromagnetic"}, "notes_on_the_results": {"notes": ["By Löwdin's projections in the DFT code, Ir's d orbitals hold 6.55 electrons, and dxy + dx²−y² − (dxz + dyz)/2 − dz² is 0.00, with z along the axis of Vzz. These counts move charge from anions to cations, so they compare only between sites with like neighbours, and to about 0.03 electron. A positive imbalance makes Vzz more positive, but uneven p orbitals, which aren't counted, often outweigh it.", "The gradient at Ir is less sure than the known error says.", "The remaining notes are on the crystal's structure and ground state.", "The crystal's relaxation began in space group C2/m with 10 atoms in the primitive cell, and didn't keep that symmetry.", "Without a U, the gap in r²SCAN of a compound with moments on an open d shell can be several times too narrow."]}, "run_times": {"this_property": ["r²SCAN single point with electric field gradients (20 atoms, 150 k-points, spin-polarised): 45 s on 16 vCPUs (Intel Xeon).", "r²SCAN single point (20 atoms, 150 k-points, spin-polarised): 56 s on 16 vCPUs (AMD EPYC).", "Together these used 27 vCPU-minutes."]}}